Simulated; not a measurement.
{"formula": "La2GeBi", "space_group": "Cmcm", "property": "Bader charges", "method": {"name": "r²SCAN+rVV10, with Bader's analysis of the density", "program": "our DFT code", "known_error": "In our tests on over 100 crystals, our DFT code's and VASP's mean charges of an element differed by 0.01 e in the median, and by about 0.3 e at most, in perchlorates, where our DFT code's match a calculation with all the electrons."}, "notes": ["Sites are numbered by element in the order of the structure's list, and are given only where an element's atoms differ by 0.05 e or more.", "A Bader charge is not an oxidation state: in a salt it's usually smaller, and in an alloy it also counts how the atoms share the space.", "Our own script averages the atoms' charges, and gives any maximum of the density on a bond between two like atoms of a non-metal or metalloid to those atoms.", "Electrons between the atoms, as in an electride, count as an atom's unless the density has a maximum there.", "The values leave out spin–orbit coupling."], "structure": {"cell": {"a": 4.69, "b": 24.689, "c": 4.398}, "sites": [["La", "4c", 0, 0.0595, 0.25], ["La", "4c", 0, 0.3214, 0.25], ["Ge", "4c", 0, 0.4612, 0.25], ["Bi", "4c", 0, 0.1885, 0.25]], "relaxed_in": "r²SCAN+rVV10", "starting_structure": "a calculated one from the Alexandria database"}, "values": {"mean_charges_e": {"La": 1.43, "Ge": -1.29, "Bi": -1.56}, "charges_of_unlike_sites_e": {"La1": 1.38, "La2": 1.47}, "mean_basin_volumes_Å3": {"La": 25.3, "Ge": 32.8, "Bi": 44.0}}, "ground_state": {"method": "r²SCAN+rVV10", "program": "our DFT code", "energy_above_hull_meV_per_atom": 99, "magnetic_order": "none"}, "run_times": {"this_property": ["Our DFT code, r²SCAN+rVV10 single point with Bader charges (8 atoms, 336 k-points): 47 s on 4 vCPUs (AMD EPYC)."]}}